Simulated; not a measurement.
{"formula": "LiHfON", "space_group": "P4/mmm", "property": "refractive index and optical absorption", "method": {"name": "r²SCAN by independent particles, moved to HSE06's gap, without excitons, local fields, phonons or spin–orbit coupling", "program": "dft", "known_error": "In our tests on 54 crystals with direct gaps over 1.2 eV, it missed the refractive index measured below the gap by 3% on average, while Abbe numbers were about a quarter too high, and absorption near the edge was often only half the measured."}, "notes": ["The remaining notes are on the crystal's structure and ground state.", "The ground state's two gaps alone don't show whether spin–orbit coupling has inverted the bands."], "caution": "Some of these results are doubtful; see the notes after them.", "structure": {"cell": {"a": 3.128, "c": 4.183}, "sites": [["Li", "1a", 0, 0, 0], ["Hf", "1d", 0.5, 0.5, 0.5], ["O", "1c", 0.5, 0.5, 0], ["N", "1b", 0, 0, 0.5]], "relaxed_in": "r²SCAN", "starting_structure": "a calculated one from the Open Quantum Materials Database"}, "values": {"refractive_index_at_long_wavelengths": 3.14, "electronic_permittivity": 9.84, "refractive_index_at_589_nm": 2.18, "refractive_index_at_589_nm_by_polarisation": {"across c": 2.17, "along c": 2.32}, "birefringence_at_long_wavelengths": 1.247, "birefringence_at_589_nm": 0.155, "abbe_number": null, "onset_of_direct_absorption_at_1_per_μm_eV": 0.75, "onset_above_band_gap_eV": 0.0, "onset_of_direct_absorption_at_10_per_μm_eV": 0.94, "direct_absorption_at_589_nm_per_μm": 12, "efficiency_of_an_ideal_solar_cell_0.5_μm_thick_by_direct_absorption_percent": 24.9}, "ground_state": {"method": "r²SCAN", "program": "dft", "energy_above_hull_meV_per_atom": 36, "magnetic_order": "none"}, "notes_on_the_results": {"notes": ["Every transition is moved up by 0.54 eV, which makes the least direct gap 0.75 eV, as in HSE06. That is also its band gap.", "The transition across r²SCAN's least direct gap, at Γ, is allowed: its Kane energy 2|p|²/m is 3.04 eV, as a mean over polarisations (4.6 across c and 0.00 along c). That is summed over the 2 transitions within about 0.03 eV of the lowest.", "Some polarisation reaches 1 per μm at 0.75 eV, and at 3.67 eV all of them do, a spread of 2.92 eV. By axis, it is first reached at 0.75 eV across c and 3.67 eV along c.", "Up to 8 eV, the mean ε₂, smoothed by 0.1 eV, has a peak of 8.7 at 1.1 eV.", "Light of 589 nm lies above the direct gap, so the index there is the real part of a complex one, which we haven't tested and which can change fast with the wavelength. The mean index rises by 0.0639 from 656 to 486 nm, for an Abbe number of 18.4, which doesn't count, since the crystal absorbs at or near those wavelengths.", "Sunlight (AM1.5G) offers 57.8 mA/cm² above the band gap of 0.75 eV, of which a film 500 nm thick on a mirror, with no reflection at its front, absorbs 57.7. With only the radiative loss of a perfect absorber with that gap, a film's efficiency would be 24.9%. That is as uncertain as the absorption near the edge.", "The shift exceeds the gap that it corrects, so the strength of the absorption near the edge is uncertain.", "Spin–orbit coupling, which is left out, narrows the least direct gap by 0.12 eV, and may move the onsets by as much.", "The onsets share the error of HSE06's gap. In our tests on 27 semiconductors to which it gave under 1 eV, HSE06 missed the measured gap by 0.2 eV on average.", "The remaining notes are on the crystal's structure and ground state.", "In r²SCAN, a gap as narrow as this crystal's is often half the real one, or less."]}, "run_times": {"this_property": ["HSE06 single point with band energies, 6 runs (4 atoms, 567 k-points): from 7 s (bands at 4 k-points) to 10 s (bands at 5 k-points) on 16 vCPUs, summing to 48 s.", "r²SCAN single point with independent-particle optics (4 atoms, 768 k-points, 384-point k-mesh for the optics, 36 bands, k·p interpolation between the k-points): 10 s on 4 vCPUs (AMD EPYC).", "r²SCAN single point with independent-particle optics (4 atoms, 768 k-points, 1 k-point for the optics, 11 empty bands): 4 s on 4 vCPUs (AMD EPYC).", "Together these used 14 vCPU-minutes."]}}